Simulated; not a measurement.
{"formula": "Co6BP", "space_group": "C2", "property": "plasma frequency and Fermi velocity", "method": {"name": "r²SCAN", "program": "The DFT code and BoltzTraP2 26.3.1", "known_error": "In our tests on 28 metals, its plasma frequencies missed the measured ones by 13% in the median and were mostly too high, most of all in the magnets Fe and FeSn, at 1.7 and 2.6 times the measured."}, "notes": ["BoltzTraP2 interpolated the bands from 1009 irreducible k-points. The sums over the Fermi surface are at 300 K, without spin–orbit coupling. The plasma frequency is Drude's, unscreened. All electrons are taken to have one mean free path λ, which isn't calculated. Correlations that make electrons heavier are left out.", "These are the figures of the magnetic order that is given, and can change much with that order.", "The remaining notes are on the crystal's structure and ground state.", "r²SCAN puts the magnetic metals Cr, Fe and Co too low in energy beside many of their compounds, so one that has been made can seem unstable, most of all where that element is among its competing phases.", "r²SCAN can give a metal moments that are too large, or that the real one lacks, and can choose the wrong order."], "values": {"plasma_frequency_eV": 2.7, "rms_fermi_velocity_1e5_m_per_s": 2.19, "resistivity_times_mean_free_path_1e-16_ohm_m2": 21.0, "lowest_plasma_frequency_eV": 2.02, "highest_plasma_frequency_eV": 3.13, "resistivity_times_mean_free_path_along_best_axis_1e-16_ohm_m2": 17.3, "resistivity_times_mean_free_path_along_worst_axis_1e-16_ohm_m2": 31.6, "spin_polarisation_of_current_percent": 81}, "structure": {"cell": {"a": 12.041, "b": 4.278, "c": 8.339, "beta": 132.4}, "sites": [["Co", "4c", 0.0292, 0, 0.3856], ["Co", "4c", 0.0797, 0.2333, 0.9683], ["Co", "4c", 0.1, 0.7709, 0.1928], ["Co", "4c", 0.1383, 0.4789, 0.6492], ["Co", "4c", 0.1717, 0.7484, 0.952], ["Co", "4c", 0.208, 0.2744, 0.4025], ["B", "4c", 0.0222, 0.5077, 0.3133], ["P", "4c", 0.2105, 0.9846, 0.7474]], "relaxed_in": "r²SCAN", "starting_structure": "a calculated one from the Materials Project"}, "ground_state": {"method": "r²SCAN", "program": "dft", "energy_above_hull_meV_per_atom": 72, "magnetic_order": "ferromagnetic"}, "notes_on_the_results": {"notes": ["The plasma frequency is 3.13 eV along b, 2.82 at 6° from a and 2.02 at 6° from the normal to the ab plane, with a root mean square of 2.70.", "The resistivity times λ is 17.3 × 10⁻¹⁶ Ω m² along b, 18.8 at 11° from a and 31.6 at 11° from the normal to the ab plane, with a harmonic mean of 21.0.", "The mean plasma frequency is 2.56 eV for the majority spin and 0.84 eV for the minority spin, which add in squares. In these sums the two spins have 0.15 and 0.42 states per eV and atom, with root-mean-square velocities of 4.01 and 0.80 × 10⁵ m/s. With one relaxation time, the current's spin polarisation is 81%, in favour of the majority spin."]}, "run_times": {"this_property": ["r²SCAN single point with band energies, 9 runs (16 atoms, 576 k-points, spin-polarised): from 57 s (bands at 252 k-points) to 3.1 min (bands at 253 k-points) on 16 vCPUs, summing to 17 min.", "BoltzTraP2, band interpolation and Boltzmann transport, 3 runs (16 atoms): from 6 s (17 bands, 152 irreducible k-points) to 12 s (18 bands, 1,009 irreducible k-points) on 4 vCPUs (AMD EPYC), summing to 25 s.", "Together these used 4.4 vCPU-hours."]}}